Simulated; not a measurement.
{"material": "amorphous SiO₂/largely crystalline HfO₂ with an oxide layer of 50% Dy and 50% Ga", "family": "dipole layers between amorphous silica and largely crystalline hafnia", "design": {"dopant": "Ga", "codopant": "Dy", "share": 50}, "added_cations_1e14_per_cm2": {"Dy": 3.63, "Ga": 3.63}, "method": "Learned potentials made this structure. NEP89 quenched the two films, and PET-MAD relaxed them, and then, with every mass set to 25 u, melted the middle of the stack at 5000 K, held it at 3200 K for 4.5 ps, cooled it to 1400 K in 9 ps and then to 100 K, and relaxed it. r²SCAN in our DFT code at 500 eV (PAW, Γ point, dipole correction) then relaxed it for up to 12 steps, towards 0.12 eV/Å. Atoms tagged 0 stayed where the potentials put them, and those tagged 2 moved as one body. The undoped stacks' and crystalline oxides' values were calculated beforehand in our DFT code, with the same PAW files. A threshold shift is the vacuum step of a blank, which is the same stack with a layer of HfO₂, less this stack's. The learned potential is poor for open 4f shells, so it melted Y in place of Dy, and only the DFT relaxation tells the two apart. There Dy is trivalent, with its 4f electrons held in the core, so their levels are left out of the gap.", "check_against_measurements": "This method missed its check: for six elements, differences between mean shifts were 0.32 V off, where 0.25 was allowed and predicting no change gives 0.44. That supports a large change's direction, and not its size. The other quantities are unchecked. Measured with Dy alone, in other stacks: about −0.25 V from a 1 nm cap, of which an unknown share reached the interface (Van Elshocht et al., Journal of Vacuum Science and Technology B 27, 209, 2009). No measured shift was compared for Ga.", "limits": "There is no silicon channel, gate metal or fixed charge, and the layer was put at the interface by hand. The potentials have no explicit long-range electrostatics. PET-MAD's energies favour large dipoles more than r²SCAN's do, so it probably exaggerates differences between layers. The slab's free faces can set its gap. The melt's height is fixed by an assumed volume for each oxide, which the added thickness mostly repeats.", "note": "This is one small glass. Its step scatters from glass to glass by 0.6 to 1.2 V, depending on the layer, so only the mean of many is a prediction. A state's shares are as our DFT code divides it among the atoms, and another division would give other shares.", "caution": "Some of these results are doubtful; see the notes after them.", "zero_of_the_shifts": "The blank only adds HfO₂ to HfO₂, which should shift nothing, yet its vacuum step lies 0.26 ± 0.05 V from that of the stack with no layer, for an unknown cause. So the zero of these shifts is unsure by about that much, and those from the blank were mostly more negative than the measured ones. This layer's mean shift is negative from the blank and positive from the stack with no layer, so the calculation doesn't show which way it moves a threshold.", "threshold_shift_of_all_cells_V": {"mean": -0.204, "standard_error": 0.069, "cells": 127, "mean_from_the_stack_with_no_layer": 0.061}, "r2SCAN": {"vacuum_step_hafnia_less_silica_eV": -1.586, "slab_gap_eV": 4.372, "highest_filled_state_shares": {"Si": 0.01, "O": 0.95, "Hf": 0.01, "Dy": 0.02, "Ga": 0.01}, "lowest_empty_state_shares": {"Si": 0.01, "O": 0.51, "Hf": 0.39, "Dy": 0.03, "Ga": 0.06}, "threshold_shift_V": -0.435, "largest_force_left_eV_per_angstrom": 0.091, "dopants": {"Dy": {"effective_coordination_number": 4.77, "oxygen_bond_angstrom": 2.239, "share_of_its_oxygens_on_Si": 0.47, "share_of_its_oxygens_on_Hf": 0.53}, "Ga": {"effective_coordination_number": 4.07, "oxygen_bond_angstrom": 1.865, "share_of_its_oxygens_on_Si": 0.38, "share_of_its_oxygens_on_Hf": 0.56}}, "Si_O_Si_bridges": 40, "oxygens_on_one_Si": 16, "O_O_bonds": 0}, "structure_from_the_learned_potentials": {"cell_angstrom": [10.5, 10.5, 29.0], "elements": "Si O O Si O O Si O O O O O O O O O O O Si Si O Si O O O O Si Si O O Si O O Si Si O Si O Si Si O O O O Si Si O O O O O O O Si Si O O O Si Si Si O O Si O O O Si O O O Si O Hf Hf O Hf O O O Hf O O Hf O O O O O O Hf Hf Hf O O O O Hf O Hf Hf O O Hf Hf O O Hf O Hf Hf O Hf O Hf O Hf O O O O O Hf O O Hf O O O Hf O O O O O O O O O O O Hf O Hf Dy O Ga Dy O O O Ga Ga Ga Dy O O O O Dy O O O O", "tags": "11011001011100100110111101100100010001010000011110010010001101101000101011122212211221222112121122221112122112222112111122112212112121122122111211111111111111111111", "positions_angstrom": [[5.258, 9.494, 10.981], [5.079, 2.399, 13.597], [6.627, 9.704, 5.438], [9.39, 2.572, 11.904], [8.232, 4.885, 14.555], [6.718, 4.893, 7.632], [4.509, 2.993, 8.345], [5.879, 2.937, 9.213], [7.6, 8.615, 7.73], [10.41, 1.312, 12.304], [6.621, 7.947, 13.859], [6.606, 9.543, 10.075], [5.556, 5.339, 5.295], [1.045, 4.351, 5.956], [4.058, 9.775, 9.911], [8.348, 3.036, 8.295], [1.243, 9.675, 5.569], [7.588, 4.639, 10.215], [1.738, 6.381, 10.674], [0.204, 8.68, 6.346], [6.486, 5.916, 12.15], [7.704, 1.436, 15.531], [2.505, 0.635, 12.503], [0.773, 7.591, 10.175], [4.457, 6.346, 7.414], [7.818, 2.362, 12.193], [5.618, 7.135, 12.918], [7.862, 9.688, 6.515], [9.864, 2.401, 6.258], [1.12, 4.917, 10.254], [4.021, 10.445, 8.455], [7.293, 3.114, 5.847], [2.915, 6.08, 5.322], [0.802, 3.388, 9.884], [3.371, 5.82, 8.477], [4.822, 3.277, 6.766], [7.117, 3.914, 8.876], [9.154, 9.187, 9.881], [1.555, 5.878, 6.211], [7.707, 6.016, 11.04], [3.652, 4.265, 8.895], [3.831, 10.454, 5.334], [1.917, 5.953, 7.792], [3.85, 1.557, 8.544], [6.113, 4.17, 6.293], [1.322, 0.915, 11.438], [9.063, 6.228, 11.864], [0.32, 6.209, 14.511], [5.35, 0.176, 12.04], [1.891, 1.73, 6.187], [5.171, 9.845, 7.473], [1.729, 2.283, 10.644], [8.015, 0.734, 7.004], [0.844, 2.901, 6.692], [2.038, 4.326, 16.901], [9.223, 9.119, 5.837], [2.683, 10.059, 7.619], [0.941, 3.118, 8.305], [0.238, 8.987, 9.586], [7.725, 8.634, 9.361], [2.395, 0.167, 6.132], [3.18, 6.582, 9.883], [7.906, 9.197, 19.034], [8.362, 2.306, 6.824], [0.983, 10.225, 10.37], [4.749, 7.971, 5.416], [0.517, 7.113, 5.954], [4.431, 6.442, 5.8], [7.486, 7.141, 9.92], [0.293, 8.938, 7.953], [9.795, 3.028, 10.421], [5.069, 9.499, 5.874], [8.122, 1.742, 19.043], [6.372, 2.525, 19.517], [0.933, 2.152, 19.398], [3.716, 9.115, 21.886], [4.833, 7.367, 22.174], [6.198, 0.364, 23.647], [10.255, 7.362, 20.102], [3.714, 5.62, 21.886], [4.831, 0.366, 22.172], [6.002, 5.142, 16.079], [10.313, 3.82, 20.056], [7.497, 9.109, 23.275], [3.716, 2.118, 21.884], [10.464, 9.031, 17.854], [8.966, 5.613, 21.886], [6.242, 2.11, 21.688], [8.641, 0.36, 23.697], [1.325, 0.961, 14.847], [0.168, 7.249, 16.238], [2.248, 9.114, 23.279], [0.989, 8.9, 19.583], [3.392, 3.868, 23.698], [10.161, 5.846, 17.744], [4.434, 5.746, 18.095], [8.641, 3.858, 23.696], [4.831, 3.869, 22.172], [8.646, 7.362, 23.703], [7.493, 2.109, 23.273], [3.251, 1.566, 14.107], [6.931, 4.456, 18.72], [10.029, 3.703, 12.947], [2.245, 2.116, 23.274], [3.993, 0.586, 18.04], [0.949, 3.866, 23.648], [8.968, 9.109, 21.886], [1.281, 10.158, 16.405], [2.281, 3.26, 13.811], [10.085, 7.361, 22.178], [10.081, 3.861, 22.173], [0.996, 9.105, 21.695], [7.496, 5.61, 23.275], [2.745, 1.583, 19.189], [6.087, 9.067, 19.551], [3.397, 7.368, 23.705], [0.601, 5.593, 19.463], [5.244, 7.305, 20.048], [4.927, 3.874, 20.156], [10.457, 0.285, 20.011], [6.244, 9.108, 21.691], [6.204, 7.362, 23.648], [0.348, 2.63, 14.543], [0.345, 1.182, 17.653], [6.199, 3.864, 23.646], [2.245, 5.617, 23.278], [5.188, 2.332, 17.907], [0.992, 2.11, 21.69], [5.314, 0.443, 19.826], [9.032, 0.166, 18.315], [6.243, 5.612, 21.69], [8.62, 7.172, 16.17], [0.994, 5.61, 21.692], [2.472, 9.624, 18.361], [10.299, 9.132, 15.351], [3.392, 0.368, 23.697], [8.965, 2.109, 21.882], [7.849, 0.198, 16.634], [0.954, 7.361, 23.653], [0.95, 0.366, 23.648], [6.856, 2.748, 15.784], [3.381, 7.51, 17.673], [2.107, 7.132, 19.141], [10.082, 0.36, 22.173], [8.095, 5.093, 16.748], [4.898, 9.014, 17.884], [9.512, 5.492, 13.437], [8.059, 8.942, 15.081], [3.393, 3.668, 16.286], [2.15, 8.298, 16.207], [4.588, 6.15, 13.728], [5.604, 5.518, 19.616], [6.428, 1.328, 12.838], [4.971, 4.115, 17.175], [2.489, 5.537, 14.055], [9.213, 1.894, 15.242], [7.208, 0.48, 14.28], [4.999, 8.084, 11.749], [2.178, 5.934, 16.533], [6.202, 4.332, 14.126], [1.956, 6.362, 12.244], [1.775, 4.068, 18.487], [3.39, 0.599, 16.111], [0.758, 3.792, 16.064]]}, "structure_after_r2SCAN": {"cell_angstrom": [10.5, 10.5, 29.0], "elements": "Si O O Si O O Si O O O O O O O O O O O Si Si O Si O O O O Si Si O O Si O O Si Si O Si O Si Si O O O O Si Si O O O O O O O Si Si O O O Si Si Si O O Si O O O Si O O O Si O Hf Hf O Hf O O O Hf O O Hf O O O O O O Hf Hf Hf O O O O Hf O Hf Hf O O Hf Hf O O Hf O Hf Hf O Hf O Hf O Hf O O O O O Hf O O Hf O O O Hf O O O O O O O O O O O Hf O Hf Dy O Ga Dy O O O Ga Ga Ga Dy O O O O Dy O O O O", "tags": "11011001011100100110111101100100010001010000011110010010001101101000101011122212211221222112121122221112122112222112111122112212112121122122111211111111111111111111", "positions_angstrom": [[5.252, 9.517, 10.978], [5.096, 2.449, 13.535], [6.627, 9.704, 5.438], [9.407, 2.626, 11.868], [8.239, 4.936, 14.499], [6.718, 4.893, 7.632], [4.509, 2.993, 8.345], [5.877, 2.942, 9.217], [7.6, 8.615, 7.73], [10.432, 1.368, 12.276], [6.622, 7.992, 13.819], [6.61, 9.573, 10.086], [5.556, 5.339, 5.295], [1.045, 4.351, 5.956], [4.053, 9.778, 9.908], [8.348, 3.036, 8.295], [1.243, 9.675, 5.569], [7.586, 4.651, 10.209], [1.761, 6.411, 10.663], [0.204, 8.68, 6.346], [6.48, 5.942, 12.134], [7.736, 1.503, 15.44], [2.515, 0.636, 12.441], [0.809, 7.637, 10.189], [4.457, 6.346, 7.414], [7.84, 2.403, 12.14], [5.614, 7.165, 12.899], [7.862, 9.688, 6.515], [9.864, 2.401, 6.258], [1.129, 4.96, 10.223], [4.021, 10.445, 8.455], [7.293, 3.114, 5.847], [2.915, 6.08, 5.322], [0.823, 3.428, 9.871], [3.371, 5.82, 8.477], [4.822, 3.277, 6.766], [7.117, 3.914, 8.876], [9.145, 9.163, 9.887], [1.555, 5.878, 6.211], [7.691, 6.038, 11.016], [3.652, 4.265, 8.895], [3.831, 10.454, 5.334], [1.917, 5.953, 7.792], [3.85, 1.557, 8.544], [6.113, 4.17, 6.293], [1.328, 0.953, 11.396], [9.056, 6.271, 11.817], [0.332, 6.278, 14.46], [5.327, 0.2, 12.042], [1.891, 1.73, 6.187], [5.171, 9.845, 7.473], [1.755, 2.33, 10.633], [8.015, 0.734, 7.004], [0.844, 2.901, 6.692], [2.052, 4.414, 16.84], [9.223, 9.119, 5.837], [2.683, 10.059, 7.619], [0.941, 3.118, 8.305], [0.232, 9.005, 9.58], [7.708, 8.644, 9.358], [2.395, 0.167, 6.132], [3.201, 6.599, 9.873], [7.893, 9.269, 18.958], [8.362, 2.306, 6.824], [0.951, 10.282, 10.324], [4.749, 7.971, 5.416], [0.517, 7.113, 5.954], [4.431, 6.442, 5.8], [7.434, 7.154, 9.898], [0.293, 8.938, 7.953], [9.815, 3.071, 10.388], [5.069, 9.499, 5.874], [8.106, 1.82, 18.972], [6.353, 2.587, 19.451], [0.921, 2.228, 19.323], [3.725, 9.196, 21.823], [4.842, 7.447, 22.112], [6.207, 0.444, 23.584], [10.246, 7.437, 20.042], [3.723, 5.701, 21.824], [4.84, 0.446, 22.109], [6.021, 5.216, 16.021], [10.312, 3.902, 19.995], [7.506, 9.19, 23.213], [3.725, 2.198, 21.822], [10.459, 9.115, 17.79], [8.975, 5.693, 21.824], [6.251, 2.19, 21.626], [8.65, 0.44, 23.635], [1.36, 1.014, 14.78], [0.179, 7.324, 16.173], [2.257, 9.194, 23.217], [0.973, 8.975, 19.516], [3.401, 3.948, 23.636], [10.158, 5.922, 17.682], [4.433, 5.843, 18.031], [8.65, 3.938, 23.634], [4.839, 3.949, 22.11], [8.654, 7.442, 23.641], [7.502, 2.189, 23.21], [3.288, 1.576, 14.022], [6.907, 4.531, 18.63], [10.05, 3.766, 12.896], [2.254, 2.196, 23.212], [3.994, 0.656, 17.974], [0.958, 3.947, 23.586], [8.976, 9.19, 21.823], [1.281, 10.239, 16.343], [2.328, 3.274, 13.73], [10.094, 7.442, 22.115], [10.09, 3.941, 22.11], [1.005, 9.185, 21.632], [7.505, 5.691, 23.213], [2.725, 1.653, 19.107], [6.085, 9.153, 19.491], [3.406, 7.449, 23.643], [0.594, 5.674, 19.393], [5.247, 7.386, 19.986], [4.926, 3.959, 20.09], [10.441, 0.361, 19.947], [6.253, 9.188, 21.628], [6.213, 7.442, 23.586], [0.392, 2.678, 14.468], [0.323, 1.264, 17.581], [6.208, 3.945, 23.584], [2.254, 5.697, 23.216], [5.183, 2.398, 17.835], [1.001, 2.19, 21.628], [5.313, 0.528, 19.77], [9.019, 0.245, 18.251], [6.252, 5.692, 21.628], [8.64, 7.254, 16.088], [1.002, 5.69, 21.63], [2.481, 9.683, 18.316], [10.32, 9.211, 15.277], [3.4, 0.448, 23.634], [8.974, 2.189, 21.82], [7.891, 0.267, 16.545], [0.963, 7.441, 23.591], [0.959, 0.446, 23.585], [6.883, 2.807, 15.716], [3.372, 7.604, 17.62], [2.088, 7.208, 19.078], [10.09, 0.441, 22.11], [8.11, 5.179, 16.674], [4.902, 9.106, 17.828], [9.525, 5.553, 13.394], [8.093, 9.016, 14.984], [3.413, 3.781, 16.218], [2.154, 8.382, 16.155], [4.587, 6.181, 13.712], [5.603, 5.603, 19.542], [6.435, 1.382, 12.764], [4.988, 4.206, 17.124], [2.502, 5.536, 14.034], [9.24, 1.961, 15.138], [7.232, 0.543, 14.198], [4.983, 8.106, 11.736], [2.174, 6.024, 16.49], [6.202, 4.377, 14.081], [1.981, 6.369, 12.229], [1.763, 4.14, 18.413], [3.409, 0.655, 16.054], [0.8, 3.885, 15.959]]}, "notes_on_the_results": {"known_limit": "Where our DFT code holds a lanthanide's 4f shell in the core, it uses pslibrary's PAW files with an added f projector. That projector was set by agreement with VASP, so a repeat in VASP isn't wholly independent. "}, "run_times": ["melt and quench of 2 cells with the learned potential PET-MAD, 64 runs (164 atoms): 2,379 to 7,115 s each on 4 vCPUs (AMD EPYC, Intel Xeon).", "r²SCAN relaxation in our DFT code, 128 runs (164 atoms): 133 to 1,207 s each on 16 vCPUs (AMD EPYC, Intel Xeon).", "HSE06 single point in our DFT code, 4 runs (164 atoms): 446 to 975 s each on 16 vCPUs (AMD EPYC, Intel Xeon)."]}